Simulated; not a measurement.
{"formula": "PdAuZn4", "space_group": "C2/m", "property": "optical response and colour of a metal", "method": {"name": "r²SCAN", "program": "dft", "known_error": "In our tests on 21 metals, its reflectance near 633 nm missed the measured one by 4 percentage points in the median, but by 19 to 28 in copper, TiN and AuAl₂, and in an earlier test by 38 in VN."}, "notes": ["The spectrum is that of independent particles, without local fields or spin–orbit coupling. The free electrons' damping isn't calculated, but taken as 0.1 eV. The transitions between bands are smeared by 0.1 eV, and their lifetimes, which would smooth peaks and dips, are left out.", "A reflectance is a flat surface's at normal incidence, and the colour is that of its mirror reflection in daylight. They and ε are means over polarisations. The film is free-standing and has that mean ε, and the sunlight is AM1.5G. The sphere is far smaller than the wavelength, and a value for a range is a mean over photon energy. The dip is the lowest clear local minimum from 390 to 750 nm, and its place is only rough.", "The lowest plasmon is taken as the first energy at which ε₁ rises through zero with an ε₂ under 2, or under 5 if that zero is sharp. The strongest peak of energy loss can lie far higher. Over 8 eV ε₁ often grazes zero, so the plasmon can be many eV wide, and another zero could have counted. Its energy hasn't been tested against measurement."], "structure": {"cell": {"a": 5.316, "b": 7.234, "c": 5.31, "beta": 113.73}, "sites": [["Pd", "2a", 0, 0, 0], ["Au", "2d", 0, 0.5, 0.5], ["Zn", "8j", 0.2471, 0.3095, 0.2417]], "relaxed_in": "r²SCAN", "starting_structure": "a calculated one from the Alexandria database"}, "values": {"unscreened_plasma_energy_of_free_electrons_eV": 7.71, "least_unscreened_plasma_energy_over_polarisations_eV": 6.86, "polarisation_of_plasmon_and_onset": "in the direction in which the crystal conducts best", "lowest_plasmon_eV": 12.88, "interband_onset_eV": null, "reflectance_percent": {"450 nm": 61, "550 nm": 73, "633 nm": 78, "650 nm": 79}, "permittivity_at_633_nm": {"ε1": -16, "ε2": 11}, "dip_in_reflectance": {"wavelength_nm": 400, "reflectance_percent": 51}, "interband_ε2": {"0.5 eV": 70, "0.75 eV": 43, "1 eV": 33, "1.25 eV": 26, "1.5 eV": 15, "2 eV": 11, "3 eV": 7.9, "5 eV": 4.3}, "plasmonic_quality_−ε1/ε2_at_633_nm": 1.4, "colour_CIELAB": {"L*": 89, "a*": -1, "b*": 10, "C*": 10}, "sunlight_absorbed_by_an_opaque_piece_percent": 21, "daylight_through_a_10_nm_film_percent": 32, "width_of_hyperbolic_range_eV": 0.0, "absorption_of_a_small_sphere_in_water_um2_per_um3": {"400 to 700 nm": 22, "700 to 1350 nm": 2.1}, "mean_interband_ε2_from_800_to_2500_nm": 34}, "ground_state": {"method": "r²SCAN", "program": "dft", "energy_above_hull_meV_per_atom": 101, "magnetic_order": "none"}, "notes_on_the_results": {"notes": ["The free electrons' plasma energy is 7.71 eV (8.2 along b, 8.0 at 28° from a and 6.9 at 52° from c). The plasmon is given for light polarised in the direction in which the crystal conducts best. With the transitions between bands, the lowest plasmon lies at 12.88 eV, where that polarisation's ε₁ rises through zero and ε₂, with the free electrons' part, is 1.4.", "Up to 8 eV, the mean ε₂ of the transitions between bands has a local peak of 9.0 at 3.4 eV. For light polarised in the direction in which the crystal conducts best, the ε₂ of the transitions between bands is already over 1 at 0.3 eV, the lowest energy that is looked at, so no onset is given. A clear window, in which it stays under 1 just above the plasmon, is looked for only where the plasmon lies under 5 eV.", "At 633 nm, by axis, ε is −19 + 9.2i along b, −16 + 9.2i at 32° from c and −14 + 16i at 56° from a. Depending on the polarisation, the reflectance runs from 71 to 83%, a contrast of 12 points.", "The absorption of a small sphere of it in water has no strong, clear peak between 0.5 and 5 eV, but rises to 124 μm² per μm³ by 5 eV. The sphere's plasmon needs ε₁ near −3.5 and a small ε₂."]}, "run_times": {"this_property": ["r²SCAN single point with independent-particle optics (6 atoms, 672 k-points, 78 bands, k·p interpolation between the k-points): 3.1 min on 4 vCPUs (Intel Xeon)."]}}